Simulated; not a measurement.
{"material": "amorphous Ge₀.₅Ta₀.₅O₁.₉₃N₀.₂₁ on GaN", "family": "amorphous insulators on GaN and silicon carbide", "design": {"channel": "GaN", "host": "Ta", "guest": "Ge", "share": 0.5, "nitrogen": 0.1}, "what": "one periodic stack of amorphous Ge₀.₅Ta₀.₅O₁.₉₃N₀.₂₁ and GaN(0001), with two interfaces", "formula": "Ga120Ta18Ge18H18N128O78", "method": "Quenched from the melt with the learned potential PET-MAD, and partly relaxed in r²SCAN with the channel's inner planes held. The barriers use this stack's line-up, HSE06 edges for the channel, and dielectric-dependent PBE0 edges for the vibrating glass. The channel is two mirrored halves, whose backs are capped with hydrogen and face each other across a gap.", "check_against_measurements": {"summary": "Barriers for holes were compared with 18 photoemission values from three groups, mostly of simple oxides on GaN. A change of insulator within one group's values was 0.63 eV off, against 1.03 eV for predicting no change, but among the metal oxides alone it was hardly better than predicting no change. Barriers for electrons failed the same check (1.6 eV off, no better than no change), and oxynitrides, the interface's own dipole and the other properties are unchecked.", "properties": {"barrier for holes": {"bar": "missed, with an error in a change of 0.63 eV, where 0.5 was allowed and predicting no change gives 1.03", "least_change_taken_as_resolved": "0.65 eV"}}, "failed": {"barrier for electrons": "an error in a change of 1.63 eV, against a bar of 0.50 and 1.60 for predicting no change"}}, "known_limit": "Against 12 measured cases on GaN and SiC, ten of this method's conduction edges were within about 0.8 eV, as often high as low. MgO's was about 3 eV too low, and that of an oxide of Al and Ti 1.5 eV too high. So a change in the barrier for electrons between insulators was no better than predicting none.", "caveats": ["By our own rule, a cell is partly crystallised if its cations' strongest Bragg peak is over half a perfect crystal's. Glassy ones have 0.15 to 0.4 of it, and some lie between.", "The hybrid's gaps of these glasses can miss those of real films by about 2 eV either way. Silica's is 9.9 eV against a measured 8.9 (Afanas'ev and Stesmans, 2000), and MgO's barriers on GaN are 2.3 eV for holes and 0.1 for electrons, against a measured 1.2 and 2.8 (Supardan and colleagues, 2019)."], "against_photoemission": "This very pair wasn't compared. In the check's Ta₂O₅ on GaN, the insulator's conduction edge over the channel's valence edge is 0.78 eV above one group's measured value, and the barrier for holes is 0.44 eV above one group's measured value. Nitrogen moves the valence edge, and this design may miss by another amount.", "quench_ps": 13.8, "partly_crystallised": false, "strongest_bragg_peak_of_the_cations": 0.264, "barriers_ev": {"electrons": 0.832, "holes": 1.359}, "r2scan_gap_at_one_k_point_ev": 2.382, "largest_force_left_ev_angstrom": 1.676, "structure_from_learned_potential": {"lattice_angstrom": [[9.567, 5.524, 0.0], [-9.567, 5.524, 0.0], [0.0, 0.0, 47.249]], "sites_fractional": [["Ga", 0.9956, 0.4992, 0.591], ["Ga", 0.1687, 0.8342, 0.5941], ["Ga", 0.0069, 0.0018, 0.5952], ["Ga", 0.1653, 0.3348, 0.5941], ["Ga", 0.3279, 0.663, 0.591], ["Ga", 0.3364, 0.1739, 0.5914], ["Ga", 0.5035, 0.5081, 0.5951], ["Ga", 0.6716, 0.8371, 0.5897], ["Ga", 0.4999, 0.0024, 0.5949], ["Ga", 0.666, 0.3335, 0.5955], ["Ga", 0.8332, 0.6683, 0.5948], ["Ga", 0.8353, 0.166, 0.5956], ["N", 0.1646, 0.6685, 0.5789], ["N", 0.334, 0.0023, 0.5801], ["N", 0.168, 0.171, 0.5801], ["N", 0.3344, 0.5002, 0.5802], ["N", 0.4977, 0.834, 0.5807], ["N", 0.5052, 0.3426, 0.5803], ["N", 0.6693, 0.6679, 0.5792], ["N", 0.8424, 0.0058, 0.58], ["N", 0.6681, 0.1662, 0.5815], ["N", 0.8281, 0.5001, 0.5806], ["N", 0.0014, 0.8326, 0.581], ["N", 0.9972, 0.331, 0.5797], ["Ga", 0.1661, 0.6674, 0.5381], ["Ga", 0.3334, 0.9998, 0.5389], ["Ga", 0.1663, 0.1672, 0.539], ["Ga", 0.3338, 0.4992, 0.5389], ["Ga", 0.4994, 0.834, 0.5387], ["Ga", 0.5017, 0.3356, 0.5391], ["Ga", 0.667, 0.6656, 0.5385], ["Ga", 0.8362, 0.0024, 0.5389], ["Ga", 0.6674, 0.1669, 0.5397], ["Ga", 0.8316, 0.4999, 0.5391], ["Ga", 0.9999, 0.8332, 0.5394], ["Ga", 0.9994, 0.332, 0.5389], ["N", 0.0, 0.5, 0.5253], ["N", 0.1667, 0.8333, 0.5253], ["N", 0.0, 0.0, 0.5253], ["N", 0.1667, 0.3333, 0.5253], ["N", 0.3333, 0.6667, 0.5253], ["N", 0.3333, 0.1667, 0.5253], ["N", 0.5, 0.5, 0.5253], ["N", 0.6667, 0.8333, 0.5253], ["N", 0.5, 0.0, 0.5253], ["N", 0.6667, 0.3333, 0.5253], ["N", 0.8333, 0.6667, 0.5253], ["N", 0.8333, 0.1667, 0.5253], ["Ga", 0.0, 0.5, 0.4839], ["Ga", 0.1667, 0.8333, 0.4839], ["Ga", 0.0, 0.0, 0.4839], ["Ga", 0.1667, 0.3333, 0.4839], ["Ga", 0.3333, 0.6667, 0.4839], ["Ga", 0.3333, 0.1667, 0.4839], ["Ga", 0.5, 0.5, 0.4839], ["Ga", 0.6667, 0.8333, 0.4839], ["Ga", 0.5, 0.0, 0.4839], ["Ga", 0.6667, 0.3333, 0.4839], ["Ga", 0.8333, 0.6667, 0.4839], ["Ga", 0.8333, 0.1667, 0.4839], ["N", 0.1667, 0.6667, 0.4703], ["N", 0.3333, 1.0, 0.4703], ["N", 0.1667, 0.1667, 0.4703], ["N", 0.3333, 0.5, 0.4703], ["N", 0.5, 0.8333, 0.4703], ["N", 0.5, 0.3333, 0.4703], ["N", 0.6667, 0.6667, 0.4703], ["N", 0.8333, 1.0, 0.4703], ["N", 0.6667, 0.1667, 0.4703], ["N", 0.8333, 0.5, 0.4703], ["N", 0.0, 0.8333, 0.4703], ["N", 1.0, 0.3333, 0.4703], ["Ga", 0.1667, 0.6667, 0.4289], ["Ga", 0.3333, 1.0, 0.4289], ["Ga", 0.1667, 0.1667, 0.4289], ["Ga", 0.3333, 0.5, 0.4289], ["Ga", 0.5, 0.8333, 0.4289], ["Ga", 0.5, 0.3333, 0.4289], ["Ga", 0.6667, 0.6667, 0.4289], ["Ga", 0.8333, 1.0, 0.4289], ["Ga", 0.6667, 0.1667, 0.4289], ["Ga", 0.8333, 0.5, 0.4289], ["Ga", 0.0, 0.8333, 0.4289], ["Ga", 1.0, 0.3333, 0.4289], ["N", 0.0, 0.5, 0.4154], ["N", 0.1667, 0.8333, 0.4154], ["N", 0.0, 0.0, 0.4154], ["N", 0.1667, 0.3333, 0.4154], ["N", 0.3333, 0.6667, 0.4154], ["N", 0.3333, 0.1667, 0.4154], ["N", 0.5, 0.5, 0.4154], ["N", 0.6667, 0.8333, 0.4154], ["N", 0.5, 0.0, 0.4154], ["N", 0.6667, 0.3333, 0.4154], ["N", 0.8333, 0.6667, 0.4154], ["N", 0.8333, 0.1667, 0.4154], ["Ga", 0.0, 0.5, 0.3739], ["Ga", 0.1667, 0.8333, 0.3739], ["Ga", 0.0, 0.0, 0.3739], ["Ga", 0.1667, 0.3333, 0.3739], ["Ga", 0.3333, 0.6667, 0.3739], ["Ga", 0.3333, 0.1667, 0.3739], ["Ga", 0.5, 0.5, 0.3739], ["Ga", 0.6667, 0.8333, 0.3739], ["Ga", 0.5, 0.0, 0.3739], ["Ga", 0.6667, 0.3333, 0.3739], ["Ga", 0.8333, 0.6667, 0.3739], ["Ga", 0.8333, 0.1667, 0.3739], ["N", 0.1667, 0.6667, 0.3604], ["N", 0.3333, 1.0, 0.3604], ["N", 0.1667, 0.1667, 0.3604], ["N", 0.3333, 0.5, 0.3604], ["N", 0.5, 0.8333, 0.3604], ["N", 0.5, 0.3333, 0.3604], ["N", 0.6667, 0.6667, 0.3604], ["N", 0.8333, 1.0, 0.3604], ["N", 0.6667, 0.1667, 0.3604], ["N", 0.8333, 0.5, 0.3604], ["N", 0.0, 0.8333, 0.3604], ["N", 1.0, 0.3333, 0.3604], ["H", 0.3333, 1.0, 0.3388], ["H", 0.1667, 0.1667, 0.3388], ["H", 0.3333, 0.5, 0.3388], ["H", 0.5, 0.8333, 0.3388], ["H", 0.6667, 0.6667, 0.3388], ["H", 0.6667, 0.1667, 0.3388], ["H", 0.8333, 0.5, 0.3388], ["H", 0.0, 0.8333, 0.3388], ["H", 1.0, 0.3333, 0.3388], ["Ga", 0.0004, 0.4971, 0.0002], ["Ga", 0.164, 0.8326, 0.0003], ["Ga", 0.9939, 0.9972, 0.0004], ["Ga", 0.163, 0.3305, 0.9998], ["Ga", 0.3352, 0.667, 0.0008], ["Ga", 0.3298, 0.168, 0.0001], ["Ga", 0.4963, 0.4972, 0.0009], ["Ga", 0.6626, 0.8306, 0.0007], ["Ga", 0.4962, 0.999, 0.9983], ["Ga", 0.6632, 0.3359, 0.9996], ["Ga", 0.8339, 0.6669, 0.0], ["Ga", 0.828, 0.1627, 0.0004], ["N", 0.1674, 0.6661, 0.0135], ["N", 0.3305, 0.0014, 0.013], ["N", 0.1615, 0.1644, 0.0136], ["N", 0.3302, 0.4987, 0.0137], ["N", 0.4985, 0.8345, 0.0138], ["N", 0.4958, 0.3324, 0.0144], ["N", 0.6642, 0.6646, 0.0136], ["N", 0.8271, 0.9958, 0.0149], ["N", 0.6608, 0.167, 0.0125], ["N", 0.835, 0.4997, 0.0133], ["N", 0.9988, 0.8323, 0.0137], ["N", 0.9966, 0.3286, 0.0138], ["Ga", 0.1668, 0.6665, 0.0548], ["Ga", 0.3334, 0.0005, 0.0544], ["Ga", 0.166, 0.1664, 0.0547], ["Ga", 0.3329, 0.4997, 0.055], ["Ga", 0.5002, 0.834, 0.0549], ["Ga", 0.4995, 0.3331, 0.0551], ["Ga", 0.6666, 0.6666, 0.0549], ["Ga", 0.8327, 0.9995, 0.0553], ["Ga", 0.6656, 0.1666, 0.0542], ["Ga", 0.8337, 0.4999, 0.0546], ["Ga", 0.9999, 0.8333, 0.0548], ["Ga", 0.9997, 0.3324, 0.0548], ["N", 0.0, 0.5, 0.0685], ["N", 0.1667, 0.8333, 0.0685], ["N", 0.0, 0.0, 0.0685], ["N", 0.1667, 0.3333, 0.0685], ["N", 0.3333, 0.6667, 0.0685], ["N", 0.3333, 0.1667, 0.0685], ["N", 0.5, 0.5, 0.0685], ["N", 0.6667, 0.8333, 0.0685], ["N", 0.5, 0.0, 0.0685], ["N", 0.6667, 0.3333, 0.0685], ["N", 0.8333, 0.6667, 0.0685], ["N", 0.8333, 0.1667, 0.0685], ["Ga", 0.0, 0.5, 0.1099], ["Ga", 0.1667, 0.8333, 0.1099], ["Ga", 0.0, 0.0, 0.1099], ["Ga", 0.1667, 0.3333, 0.1099], ["Ga", 0.3333, 0.6667, 0.1099], ["Ga", 0.3333, 0.1667, 0.1099], ["Ga", 0.5, 0.5, 0.1099], ["Ga", 0.6667, 0.8333, 0.1099], ["Ga", 0.5, 0.0, 0.1099], ["Ga", 0.6667, 0.3333, 0.1099], ["Ga", 0.8333, 0.6667, 0.1099], ["Ga", 0.8333, 0.1667, 0.1099], ["N", 0.1667, 0.6667, 0.1235], ["N", 0.3333, 1.0, 0.1235], ["N", 0.1667, 0.1667, 0.1235], ["N", 0.3333, 0.5, 0.1235], ["N", 0.5, 0.8333, 0.1235], ["N", 0.5, 0.3333, 0.1235], ["N", 0.6667, 0.6667, 0.1235], ["N", 0.8333, 1.0, 0.1235], ["N", 0.6667, 0.1667, 0.1235], ["N", 0.8333, 0.5, 0.1235], ["N", 0.0, 0.8333, 0.1235], ["N", 1.0, 0.3333, 0.1235], ["Ga", 0.1667, 0.6667, 0.1649], ["Ga", 0.3333, 1.0, 0.1649], ["Ga", 0.1667, 0.1667, 0.1649], ["Ga", 0.3333, 0.5, 0.1649], ["Ga", 0.5, 0.8333, 0.1649], ["Ga", 0.5, 0.3333, 0.1649], ["Ga", 0.6667, 0.6667, 0.1649], ["Ga", 0.8333, 1.0, 0.1649], ["Ga", 0.6667, 0.1667, 0.1649], ["Ga", 0.8333, 0.5, 0.1649], ["Ga", 0.0, 0.8333, 0.1649], ["Ga", 1.0, 0.3333, 0.1649], ["N", 0.0, 0.5, 0.1784], ["N", 0.1667, 0.8333, 0.1784], ["N", 0.0, 0.0, 0.1784], ["N", 0.1667, 0.3333, 0.1784], ["N", 0.3333, 0.6667, 0.1784], ["N", 0.3333, 0.1667, 0.1784], ["N", 0.5, 0.5, 0.1784], ["N", 0.6667, 0.8333, 0.1784], ["N", 0.5, 0.0, 0.1784], ["N", 0.6667, 0.3333, 0.1784], ["N", 0.8333, 0.6667, 0.1784], ["N", 0.8333, 0.1667, 0.1784], ["Ga", 0.0, 0.5, 0.2199], ["Ga", 0.1667, 0.8333, 0.2199], ["Ga", 0.0, 0.0, 0.2199], ["Ga", 0.1667, 0.3333, 0.2199], ["Ga", 0.3333, 0.6667, 0.2199], ["Ga", 0.3333, 0.1667, 0.2199], ["Ga", 0.5, 0.5, 0.2199], ["Ga", 0.6667, 0.8333, 0.2199], ["Ga", 0.5, 0.0, 0.2199], ["Ga", 0.6667, 0.3333, 0.2199], ["Ga", 0.8333, 0.6667, 0.2199], ["Ga", 0.8333, 0.1667, 0.2199], ["N", 0.1667, 0.6667, 0.2334], ["N", 0.3333, 1.0, 0.2334], ["N", 0.1667, 0.1667, 0.2334], ["N", 0.3333, 0.5, 0.2334], ["N", 0.5, 0.8333, 0.2334], ["N", 0.5, 0.3333, 0.2334], ["N", 0.6667, 0.6667, 0.2334], ["N", 0.8333, 1.0, 0.2334], ["N", 0.6667, 0.1667, 0.2334], ["N", 0.8333, 0.5, 0.2334], ["N", 0.0, 0.8333, 0.2334], ["N", 1.0, 0.3333, 0.2334], ["H", 0.3333, 1.0, 0.255], ["H", 0.1667, 0.1667, 0.255], ["H", 0.3333, 0.5, 0.255], ["H", 0.5, 0.8333, 0.255], ["H", 0.6667, 0.6667, 0.255], ["H", 0.6667, 0.1667, 0.255], ["H", 0.8333, 0.5, 0.255], ["H", 0.0, 0.8333, 0.255], ["H", 1.0, 0.3333, 0.255], ["O", 0.1857, 0.8371, 0.6345], ["O", 0.2027, 0.645, 0.7756], ["Ge", 0.4918, 0.5462, 0.8011], ["Ge", 0.8774, 0.6741, 0.6683], ["O", 0.5888, 0.1318, 0.8948], ["O", 0.4229, 0.3727, 0.8091], ["O", 0.3061, 0.3561, 0.6911], ["O", 0.3452, 0.7896, 0.8567], ["O", 0.2778, 0.6502, 0.6308], ["Ge", 0.9979, 0.1646, 0.8972], ["O", 0.8237, 0.5417, 0.728], ["O", 0.3046, 0.8385, 0.6894], ["O", 0.2615, 0.0785, 0.7946], ["O", 0.527, 0.4781, 0.7305], ["O", 0.0545, 0.9049, 0.8497], ["Ta", 0.4874, 0.9355, 0.8857], ["O", 0.6225, 0.6492, 0.9191], ["O", 0.3669, 0.1945, 0.6295], ["Ta", 0.8681, 0.9672, 0.7678], ["O", 0.8056, 0.6068, 0.8369], ["Ta", 0.3044, 0.8219, 0.9389], ["N", 0.118, 0.4866, 0.6831], ["Ge", 0.6446, 0.2143, 0.7116], ["O", 0.8572, 0.8585, 0.8056], ["O", 0.4519, 0.9608, 0.9606], ["O", 0.1606, 0.3598, 0.6324], ["O", 0.1889, 0.3523, 0.9604], ["O", 0.7631, 0.9243, 0.6777], ["O", 0.3216, 0.1996, 0.9619], ["O", 0.8181, 0.6767, 0.634], ["O", 0.5894, 0.1382, 0.7458], ["O", 0.1205, 0.3676, 0.7884], ["O", 0.4889, 0.3409, 0.9142], ["Ta", 0.4792, 0.1653, 0.6539], ["O", 0.8281, 0.3047, 0.7126], ["O", 0.2174, 0.1818, 0.8397], ["O", 0.3123, 0.2216, 0.7391], ["Ta", 0.389, 0.1988, 0.8277], ["Ta", 0.6262, 0.3173, 0.8877], ["O", 0.755, 0.4823, 0.9084], ["Ge", 0.2284, 0.5045, 0.7648], ["O", 0.3, 0.9481, 0.7441], ["Ta", 0.7148, 0.6211, 0.7261], ["O", 0.9862, 0.4921, 0.6292], ["O", 0.1054, 0.6821, 0.728], ["O", 0.336, 0.5038, 0.9207], ["Ge", 0.2788, 0.8035, 0.7254], ["N", 0.4757, 0.994, 0.6361], ["Ge", 0.9641, 0.2936, 0.7674], ["O", 0.0009, 0.1937, 0.6889], ["O", 0.656, 0.8323, 0.9603], ["O", 0.1693, 0.2009, 0.9106], ["Ge", 0.4875, 0.786, 0.7686], ["O", 0.2876, 0.0587, 0.6741], ["O", 0.6572, 0.5932, 0.7872], ["Ge", 0.9053, 0.5295, 0.848], ["Ge", 0.1201, 0.4818, 0.6452], ["Ge", 0.4215, 0.3255, 0.711], ["N", 0.7205, 0.657, 0.6863], ["Ge", 0.4769, 0.8096, 0.831], ["O", 0.1907, 0.6433, 0.9186], ["Ta", 0.6754, 0.5252, 0.9395], ["O", 0.6988, 0.85, 0.6274], ["O", 0.9338, 0.6746, 0.7799], ["N", 0.4175, 0.5955, 0.7717], ["O", 0.0177, 0.8354, 0.6791], ["O", 0.9808, 0.0987, 0.7975], ["Ge", 0.8194, 0.9907, 0.9491], ["Ta", 0.979, 0.4998, 0.7136], ["Ta", 0.8183, 0.1048, 0.6731], ["N", 0.4729, 0.8892, 0.7977], ["O", 0.5144, 0.3099, 0.8577], ["Ta", 0.6136, 0.0949, 0.7833], ["O", 0.8347, 0.1498, 0.6353], ["O", 0.8013, 0.204, 0.7899], ["O", 0.4925, 0.5079, 0.9609], ["O", 0.642, 0.101, 0.6847], ["O", 0.9241, 0.5528, 0.6794], ["Ta", 0.6291, 0.7212, 0.6557], ["O", 0.4903, 0.818, 0.9139], ["N", 0.5301, 0.2653, 0.6944], ["O", 0.0341, 0.9697, 0.7517], ["O", 0.0293, 0.4801, 0.9625], ["O", 0.6474, 0.3733, 0.9628], ["N", 0.9602, 0.1222, 0.8611], ["O", 0.7787, 0.7912, 0.7455], ["O", 0.9076, 0.1343, 0.7483], ["Ta", 0.139, 0.4692, 0.9341], ["O", 0.3169, 0.913, 0.9028], ["Ta", 0.2225, 0.0517, 0.7573], ["O", 0.1655, 0.8132, 0.9614], ["Ge", 0.1386, 0.9519, 0.6545], ["O", 0.8172, 0.6585, 0.9614], ["O", 0.8064, 0.1304, 0.9627], ["Ta", 0.3625, 0.8187, 0.654], ["O", 0.6391, 0.2975, 0.6341], ["O", 0.5224, 0.5641, 0.6332], ["O", 0.1456, 0.7654, 0.8141], ["O", 0.5371, 0.1789, 0.8046], ["O", 0.9672, 0.4844, 0.8181], ["Ge", 0.1491, 0.3551, 0.6995], ["Ge", 0.8195, 0.6846, 0.8042], ["O", 0.4979, 0.6613, 0.8287], ["Ta", 0.0259, 0.0526, 0.8342], ["O", 0.4202, 0.785, 0.7348], ["Ge", 0.0329, 0.5951, 0.7884], ["O", 0.0461, 0.657, 0.8677], ["O", 0.054, 0.0118, 0.6328], ["O", 0.0187, 0.3292, 0.909], ["O", 0.961, 0.9821, 0.9627], ["O", 0.3571, 0.678, 0.9601], ["O", 0.3447, 0.0258, 0.8476], ["O", 0.7849, 0.3722, 0.8639], ["N", 0.116, 0.4088, 0.7342], ["O", 0.6011, 0.9344, 0.8549], ["Ge", 0.493, 0.6661, 0.9369], ["O", 0.485, 0.7561, 0.6679], ["Ta", 0.3218, 0.3157, 0.9339], ["Ta", 0.1769, 0.8314, 0.8492], ["O", 0.8499, 0.0227, 0.913], ["O", 0.6688, 0.9271, 0.7666], ["O", 0.9426, 0.4461, 0.7613]]}, "structure_after_r2scan": {"lattice_angstrom": [[9.567, 5.524, 0.0], [-9.567, 5.524, 0.0], [0.0, 0.0, 47.249]], "sites_fractional": [["Ga", 0.9976, 0.4993, 0.5903], ["Ga", 0.1712, 0.8344, 0.594], ["Ga", 0.0102, 0.0018, 0.5955], ["Ga", 0.1682, 0.3341, 0.5932], ["Ga", 0.331, 0.6638, 0.5909], ["Ga", 0.3392, 0.1728, 0.5919], ["Ga", 0.5068, 0.51, 0.5956], ["Ga", 0.6756, 0.8378, 0.5905], ["Ga", 0.5015, 0.0016, 0.595], ["Ga", 0.6678, 0.3333, 0.5955], ["Ga", 0.8368, 0.6683, 0.5946], ["Ga", 0.838, 0.167, 0.5963], ["N", 0.1674, 0.6689, 0.5787], ["N", 0.3364, 0.0018, 0.5799], ["N", 0.1712, 0.1703, 0.5801], ["N", 0.3379, 0.5013, 0.5801], ["N", 0.5018, 0.834, 0.5809], ["N", 0.507, 0.3434, 0.5808], ["N", 0.6726, 0.669, 0.5795], ["N", 0.8453, 0.007, 0.5805], ["N", 0.6703, 0.1661, 0.5817], ["N", 0.8298, 0.4996, 0.5803], ["N", 0.0041, 0.8331, 0.5809], ["N", 0.9992, 0.3306, 0.5796], ["Ga", 0.1665, 0.6677, 0.538], ["Ga", 0.3337, 0.9999, 0.5389], ["Ga", 0.1667, 0.1669, 0.539], ["Ga", 0.3344, 0.4994, 0.5388], ["Ga", 0.5002, 0.8342, 0.5389], ["Ga", 0.5019, 0.3358, 0.5394], ["Ga", 0.6672, 0.6658, 0.5387], ["Ga", 0.8367, 0.0028, 0.5392], ["Ga", 0.6677, 0.1668, 0.5399], ["Ga", 0.8315, 0.4999, 0.539], ["Ga", 0.0003, 0.8333, 0.5394], ["Ga", 0.9992, 0.3317, 0.5388], ["N", 0.0, 0.5, 0.5253], ["N", 0.1667, 0.8333, 0.5253], ["N", 0.0, 0.0, 0.5253], ["N", 0.1667, 0.3333, 0.5253], ["N", 0.3333, 0.6667, 0.5253], ["N", 0.3333, 0.1667, 0.5253], ["N", 0.5, 0.5, 0.5253], ["N", 0.6667, 0.8333, 0.5253], ["N", 0.5, 0.0, 0.5253], ["N", 0.6667, 0.3333, 0.5253], ["N", 0.8333, 0.6667, 0.5253], ["N", 0.8333, 0.1667, 0.5253], ["Ga", 0.0, 0.5, 0.4839], ["Ga", 0.1667, 0.8333, 0.4839], ["Ga", 0.0, 0.0, 0.4839], ["Ga", 0.1667, 0.3333, 0.4839], ["Ga", 0.3333, 0.6667, 0.4839], ["Ga", 0.3333, 0.1667, 0.4839], ["Ga", 0.5, 0.5, 0.4839], ["Ga", 0.6667, 0.8333, 0.4839], ["Ga", 0.5, 0.0, 0.4839], ["Ga", 0.6667, 0.3333, 0.4839], ["Ga", 0.8333, 0.6667, 0.4839], ["Ga", 0.8333, 0.1667, 0.4839], ["N", 0.1667, 0.6667, 0.4703], ["N", 0.3333, 1.0, 0.4703], ["N", 0.1667, 0.1667, 0.4703], ["N", 0.3333, 0.5, 0.4703], ["N", 0.5, 0.8333, 0.4703], ["N", 0.5, 0.3333, 0.4703], ["N", 0.6667, 0.6667, 0.4703], ["N", 0.8333, 1.0, 0.4703], ["N", 0.6667, 0.1667, 0.4703], ["N", 0.8333, 0.5, 0.4703], ["N", 0.0, 0.8333, 0.4703], ["N", 1.0, 0.3333, 0.4703], ["Ga", 0.1667, 0.6667, 0.4289], ["Ga", 0.3333, 1.0, 0.4289], ["Ga", 0.1667, 0.1667, 0.4289], ["Ga", 0.3333, 0.5, 0.4289], ["Ga", 0.5, 0.8333, 0.4289], ["Ga", 0.5, 0.3333, 0.4289], ["Ga", 0.6667, 0.6667, 0.4289], ["Ga", 0.8333, 1.0, 0.4289], ["Ga", 0.6667, 0.1667, 0.4289], ["Ga", 0.8333, 0.5, 0.4289], ["Ga", 0.0, 0.8333, 0.4289], ["Ga", 1.0, 0.3333, 0.4289], ["N", 0.0, 0.5, 0.4154], ["N", 0.1667, 0.8333, 0.4154], ["N", 0.0, 0.0, 0.4154], ["N", 0.1667, 0.3333, 0.4154], ["N", 0.3333, 0.6667, 0.4154], ["N", 0.3333, 0.1667, 0.4154], ["N", 0.5, 0.5, 0.4154], ["N", 0.6667, 0.8333, 0.4154], ["N", 0.5, 0.0, 0.4154], ["N", 0.6667, 0.3333, 0.4154], ["N", 0.8333, 0.6667, 0.4154], ["N", 0.8333, 0.1667, 0.4154], ["Ga", 0.0, 0.5, 0.3739], ["Ga", 0.1667, 0.8333, 0.3739], ["Ga", 0.0, 0.0, 0.3739], ["Ga", 0.1667, 0.3333, 0.3739], ["Ga", 0.3333, 0.6667, 0.3739], ["Ga", 0.3333, 0.1667, 0.3739], ["Ga", 0.5, 0.5, 0.3739], ["Ga", 0.6667, 0.8333, 0.3739], ["Ga", 0.5, 0.0, 0.3739], ["Ga", 0.6667, 0.3333, 0.3739], ["Ga", 0.8333, 0.6667, 0.3739], ["Ga", 0.8333, 0.1667, 0.3739], ["N", 0.1667, 0.6667, 0.3604], ["N", 0.3333, 1.0, 0.3604], ["N", 0.1667, 0.1667, 0.3604], ["N", 0.3333, 0.5, 0.3604], ["N", 0.5, 0.8333, 0.3604], ["N", 0.5, 0.3333, 0.3604], ["N", 0.6667, 0.6667, 0.3604], ["N", 0.8333, 1.0, 0.3604], ["N", 0.6667, 0.1667, 0.3604], ["N", 0.8333, 0.5, 0.3604], ["N", 0.0, 0.8333, 0.3604], ["N", 1.0, 0.3333, 0.3604], ["H", 0.3333, 1.0, 0.3388], ["H", 0.1667, 0.1667, 0.3388], ["H", 0.3333, 0.5, 0.3388], ["H", 0.5, 0.8333, 0.3388], ["H", 0.6667, 0.6667, 0.3388], ["H", 0.6667, 0.1667, 0.3388], ["H", 0.8333, 0.5, 0.3388], ["H", 0.0, 0.8333, 0.3388], ["H", 1.0, 0.3333, 0.3388], ["Ga", 1.0, 0.4963, 0.0003], ["Ga", 0.1635, 0.8317, 0.0005], ["Ga", 0.9938, 0.9968, 0.0005], ["Ga", 0.1628, 0.3299, 0.0], ["Ga", 0.3347, 0.6664, 0.001], ["Ga", 0.3296, 0.1672, 0.0004], ["Ga", 0.4962, 0.4966, 0.001], ["Ga", 0.6621, 0.8299, 0.0009], ["Ga", 0.4954, 0.9976, 0.9983], ["Ga", 0.6627, 0.3355, 0.9996], ["Ga", 0.8334, 0.6664, 0.0001], ["Ga", 0.8275, 0.1622, 0.0004], ["N", 0.1671, 0.6653, 0.0134], ["N", 0.3302, 0.0005, 0.013], ["N", 0.1615, 0.1641, 0.0136], ["N", 0.3302, 0.4982, 0.0137], ["N", 0.4981, 0.8337, 0.0138], ["N", 0.4956, 0.3319, 0.0144], ["N", 0.6641, 0.664, 0.0136], ["N", 0.8269, 0.9955, 0.0148], ["N", 0.6604, 0.1664, 0.0123], ["N", 0.8347, 0.4993, 0.0132], ["N", 0.9985, 0.8318, 0.0136], ["N", 0.9964, 0.328, 0.0137], ["Ga", 0.1667, 0.6664, 0.0549], ["Ga", 0.3333, 0.0004, 0.0545], ["Ga", 0.1659, 0.1664, 0.0548], ["Ga", 0.3329, 0.4997, 0.055], ["Ga", 0.5001, 0.834, 0.055], ["Ga", 0.4995, 0.3331, 0.0552], ["Ga", 0.6665, 0.6666, 0.0549], ["Ga", 0.8326, 0.9995, 0.0553], ["Ga", 0.6654, 0.1665, 0.0542], ["Ga", 0.8336, 0.4999, 0.0546], ["Ga", 0.9998, 0.8332, 0.0549], ["Ga", 0.9996, 0.3323, 0.0549], ["N", 0.0, 0.5, 0.0685], ["N", 0.1667, 0.8333, 0.0685], ["N", 0.0, 0.0, 0.0685], ["N", 0.1667, 0.3333, 0.0685], ["N", 0.3333, 0.6667, 0.0685], ["N", 0.3333, 0.1667, 0.0685], ["N", 0.5, 0.5, 0.0685], ["N", 0.6667, 0.8333, 0.0685], ["N", 0.5, 0.0, 0.0685], ["N", 0.6667, 0.3333, 0.0685], ["N", 0.8333, 0.6667, 0.0685], ["N", 0.8333, 0.1667, 0.0685], ["Ga", 0.0, 0.5, 0.1099], ["Ga", 0.1667, 0.8333, 0.1099], ["Ga", 0.0, 0.0, 0.1099], ["Ga", 0.1667, 0.3333, 0.1099], ["Ga", 0.3333, 0.6667, 0.1099], ["Ga", 0.3333, 0.1667, 0.1099], ["Ga", 0.5, 0.5, 0.1099], ["Ga", 0.6667, 0.8333, 0.1099], ["Ga", 0.5, 0.0, 0.1099], ["Ga", 0.6667, 0.3333, 0.1099], ["Ga", 0.8333, 0.6667, 0.1099], ["Ga", 0.8333, 0.1667, 0.1099], ["N", 0.1667, 0.6667, 0.1235], ["N", 0.3333, 1.0, 0.1235], ["N", 0.1667, 0.1667, 0.1235], ["N", 0.3333, 0.5, 0.1235], ["N", 0.5, 0.8333, 0.1235], ["N", 0.5, 0.3333, 0.1235], ["N", 0.6667, 0.6667, 0.1235], ["N", 0.8333, 1.0, 0.1235], ["N", 0.6667, 0.1667, 0.1235], ["N", 0.8333, 0.5, 0.1235], ["N", 0.0, 0.8333, 0.1235], ["N", 1.0, 0.3333, 0.1235], ["Ga", 0.1667, 0.6667, 0.1649], ["Ga", 0.3333, 1.0, 0.1649], ["Ga", 0.1667, 0.1667, 0.1649], ["Ga", 0.3333, 0.5, 0.1649], ["Ga", 0.5, 0.8333, 0.1649], ["Ga", 0.5, 0.3333, 0.1649], ["Ga", 0.6667, 0.6667, 0.1649], ["Ga", 0.8333, 1.0, 0.1649], ["Ga", 0.6667, 0.1667, 0.1649], ["Ga", 0.8333, 0.5, 0.1649], ["Ga", 0.0, 0.8333, 0.1649], ["Ga", 1.0, 0.3333, 0.1649], ["N", 0.0, 0.5, 0.1784], ["N", 0.1667, 0.8333, 0.1784], ["N", 0.0, 0.0, 0.1784], ["N", 0.1667, 0.3333, 0.1784], ["N", 0.3333, 0.6667, 0.1784], ["N", 0.3333, 0.1667, 0.1784], ["N", 0.5, 0.5, 0.1784], ["N", 0.6667, 0.8333, 0.1784], ["N", 0.5, 0.0, 0.1784], ["N", 0.6667, 0.3333, 0.1784], ["N", 0.8333, 0.6667, 0.1784], ["N", 0.8333, 0.1667, 0.1784], ["Ga", 0.0, 0.5, 0.2199], ["Ga", 0.1667, 0.8333, 0.2199], ["Ga", 0.0, 0.0, 0.2199], ["Ga", 0.1667, 0.3333, 0.2199], ["Ga", 0.3333, 0.6667, 0.2199], ["Ga", 0.3333, 0.1667, 0.2199], ["Ga", 0.5, 0.5, 0.2199], ["Ga", 0.6667, 0.8333, 0.2199], ["Ga", 0.5, 0.0, 0.2199], ["Ga", 0.6667, 0.3333, 0.2199], ["Ga", 0.8333, 0.6667, 0.2199], ["Ga", 0.8333, 0.1667, 0.2199], ["N", 0.1667, 0.6667, 0.2334], ["N", 0.3333, 1.0, 0.2334], ["N", 0.1667, 0.1667, 0.2334], ["N", 0.3333, 0.5, 0.2334], ["N", 0.5, 0.8333, 0.2334], ["N", 0.5, 0.3333, 0.2334], ["N", 0.6667, 0.6667, 0.2334], ["N", 0.8333, 1.0, 0.2334], ["N", 0.6667, 0.1667, 0.2334], ["N", 0.8333, 0.5, 0.2334], ["N", 0.0, 0.8333, 0.2334], ["N", 1.0, 0.3333, 0.2334], ["H", 0.3333, 1.0, 0.255], ["H", 0.1667, 0.1667, 0.255], ["H", 0.3333, 0.5, 0.255], ["H", 0.5, 0.8333, 0.255], ["H", 0.6667, 0.6667, 0.255], ["H", 0.6667, 0.1667, 0.255], ["H", 0.8333, 0.5, 0.255], ["H", 0.0, 0.8333, 0.255], ["H", 1.0, 0.3333, 0.255], ["O", 0.1914, 0.8365, 0.6343], ["O", 0.1876, 0.6231, 0.7783], ["Ge", 0.4878, 0.5441, 0.8023], ["Ge", 0.8912, 0.6738, 0.6676], ["O", 0.5866, 0.1272, 0.8953], ["O", 0.4253, 0.3713, 0.8097], ["O", 0.3172, 0.3522, 0.6902], ["O", 0.3409, 0.7884, 0.857], ["O", 0.284, 0.6499, 0.6306], ["Ge", 0.9964, 0.16, 0.898], ["O", 0.8204, 0.5092, 0.7268], ["O", 0.2993, 0.8268, 0.6898], ["O", 0.2448, 0.0772, 0.7954], ["O", 0.5375, 0.4851, 0.7301], ["O", 0.0515, 0.9072, 0.8514], ["Ta", 0.4863, 0.9313, 0.8862], ["O", 0.6207, 0.6468, 0.9189], ["O", 0.3723, 0.1824, 0.6296], ["Ta", 0.8624, 0.9525, 0.7667], ["O", 0.8085, 0.6036, 0.8372], ["Ta", 0.3007, 0.8173, 0.9392], ["N", 0.1244, 0.4826, 0.6812], ["Ge", 0.6529, 0.2134, 0.711], ["O", 0.8814, 0.8607, 0.8035], ["O", 0.4492, 0.9561, 0.9606], ["O", 0.1655, 0.3578, 0.6314], ["O", 0.1877, 0.3501, 0.9606], ["O", 0.7655, 0.9331, 0.6793], ["O", 0.3212, 0.1965, 0.962], ["O", 0.8289, 0.6742, 0.6337], ["O", 0.6033, 0.1349, 0.7452], ["O", 0.1291, 0.3481, 0.7884], ["O", 0.4849, 0.3361, 0.9141], ["Ta", 0.4906, 0.1633, 0.6546], ["O", 0.8375, 0.2874, 0.7071], ["O", 0.2143, 0.1851, 0.8404], ["O", 0.3303, 0.2258, 0.7403], ["Ta", 0.3821, 0.195, 0.828], ["Ta", 0.6221, 0.3123, 0.8883], ["O", 0.7512, 0.4808, 0.9081], ["Ge", 0.2191, 0.4895, 0.7647], ["O", 0.293, 0.9388, 0.7453], ["Ta", 0.7289, 0.6089, 0.7255], ["O", 0.9905, 0.4932, 0.6284], ["O", 0.0982, 0.668, 0.7295], ["O", 0.3337, 0.4999, 0.9208], ["Ge", 0.271, 0.7946, 0.7258], ["N", 0.4798, 0.9891, 0.636], ["Ge", 0.9474, 0.2504, 0.7794], ["O", 0.0141, 0.194, 0.6885], ["O", 0.6547, 0.8294, 0.9604], ["O", 0.1668, 0.1963, 0.9111], ["Ge", 0.4809, 0.7718, 0.7684], ["O", 0.2995, 0.0567, 0.6749], ["O", 0.6574, 0.6044, 0.7895], ["Ge", 0.9046, 0.5245, 0.8494], ["Ge", 0.1241, 0.48, 0.6437], ["Ge", 0.4322, 0.3278, 0.7114], ["N", 0.7348, 0.6562, 0.6863], ["Ge", 0.4701, 0.8047, 0.8312], ["O", 0.1885, 0.6388, 0.9187], ["Ta", 0.6759, 0.5253, 0.9397], ["O", 0.7128, 0.8515, 0.6282], ["O", 0.918, 0.6414, 0.7794], ["N", 0.4086, 0.5841, 0.7727], ["O", 0.027, 0.8373, 0.6788], ["O", 0.9552, 0.0975, 0.799], ["Ge", 0.8174, 0.9871, 0.9494], ["Ta", 0.9912, 0.4876, 0.7119], ["Ta", 0.8263, 0.1157, 0.6747], ["N", 0.47, 0.8809, 0.7971], ["O", 0.513, 0.303, 0.8576], ["Ta", 0.5985, 0.0835, 0.7835], ["O", 0.8396, 0.1549, 0.6365], ["O", 0.7762, 0.1779, 0.7976], ["O", 0.491, 0.5047, 0.9609], ["O", 0.6325, 0.097, 0.6829], ["O", 0.9418, 0.556, 0.679], ["Ta", 0.6386, 0.7257, 0.6568], ["O", 0.4883, 0.8126, 0.9142], ["N", 0.5412, 0.2702, 0.6948], ["O", 0.0414, 0.9889, 0.7499], ["O", 0.0267, 0.4771, 0.9625], ["O", 0.6468, 0.3726, 0.9626], ["N", 0.9604, 0.1162, 0.8619], ["O", 0.7973, 0.7793, 0.7452], ["O", 0.8948, 0.126, 0.7509], ["Ta", 0.1361, 0.465, 0.9344], ["O", 0.3151, 0.9081, 0.9029], ["Ta", 0.2253, 0.0542, 0.7575], ["O", 0.1619, 0.8093, 0.9615], ["Ge", 0.1502, 0.9548, 0.6545], ["O", 0.8177, 0.6588, 0.9613], ["O", 0.8065, 0.1289, 0.9625], ["Ta", 0.3649, 0.8158, 0.6544], ["O", 0.6446, 0.2977, 0.6341], ["O", 0.5322, 0.5701, 0.6338], ["O", 0.1353, 0.7668, 0.8158], ["O", 0.5166, 0.1685, 0.802], ["O", 0.9675, 0.4719, 0.8206], ["Ge", 0.1629, 0.3567, 0.6984], ["Ge", 0.8241, 0.6796, 0.8042], ["O", 0.49, 0.6564, 0.83], ["Ta", 0.0251, 0.0509, 0.8344], ["O", 0.4129, 0.7775, 0.7353], ["Ge", 0.0121, 0.557, 0.7877], ["O", 0.0433, 0.653, 0.869], ["O", 0.0648, 0.0133, 0.6326], ["O", 0.0162, 0.3242, 0.9091], ["O", 0.9612, 0.9815, 0.9627], ["O", 0.354, 0.674, 0.9601], ["O", 0.3393, 0.0245, 0.8477], ["O", 0.7821, 0.3669, 0.8647], ["N", 0.139, 0.4288, 0.7308], ["O", 0.596, 0.9304, 0.8547], ["Ge", 0.49, 0.6622, 0.9367], ["O", 0.4907, 0.7557, 0.668], ["Ta", 0.3204, 0.3121, 0.9343], ["Ta", 0.1706, 0.8276, 0.85], ["O", 0.8471, 0.0174, 0.9132], ["O", 0.664, 0.9001, 0.7659], ["O", 0.9342, 0.4017, 0.7649]]}, "definitions": "The barrier for holes is the channel's valence edge less the insulator's, and that for electrons is the insulator's conduction edge less the channel's. By our own rule, the glass's valence edge passes over one filled level for every 20 anions, which in oxides usually puts it 0.2 to 0.7 eV under the highest, and with nitrogen can put it further. Its conduction edge passes over up to as many empty levels that are spread over fewer than ten atoms.", "run_times": ["r²SCAN and HSE06 on the channel's crystal (4 atoms): 11 s on 16 vCPUs (Intel Xeon).", "melt, quench and vibrations of the glass with PET-MAD, 6 runs (107 atoms): 2,530 to 3,588 s each on 4 vCPUs (AMD EPYC).", "r²SCAN relaxation of the glass in the DFT code, 6 runs (107 atoms): 284 to 947 s each on 16 vCPUs (AMD EPYC, Intel Xeon).", "levels of the glass in the DFT code, once with HSE06 and twice with dielectric-dependent PBE0, 6 runs (107 atoms): 314 to 461 s each on 16 vCPUs (AMD EPYC, Intel Xeon).", "melt and quench of the insulator on the channel with PET-MAD, 10 runs (290 atoms): 833 to 2,041 s each on 16 vCPUs (AMD EPYC, Intel Xeon).", "r²SCAN relaxation of the stack in the DFT code, 10 runs (380 atoms): 496 to 804 s each on 16 vCPUs (AMD EPYC, Intel Xeon)."]}